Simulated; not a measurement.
{"formula": "Zr5AlSn3", "space_group": "P6_3/mcm", "property": "electric field gradients and quadrupole couplings", "method": {"name": "r²SCAN", "program": "dft", "known_error": "In our tests on 74 crystals, 83 quadrupole couplings of various elements lay typically 10% from the measured ones, and within 25% four times in five, though small ones can be far off."}, "notes": ["The gradients are for atoms at rest. Vzz is the tensor's principal value of largest size. A coupling is the size of eQVzz/h, for the isotope's tabulated quadrupole moment Q (Stone, IAEA, INDC(NDS)-0833, 2021). A site's number counts its element's sites in the structure's order.", "Spin–orbit coupling is left out, which can move the gradients at and beside Sn. In our tests it moved some heavy elements' by next to nothing, and Bi's in Bi₂Se₃ by over half."], "caution": "Some of these results are doubtful; see the notes after them.", "structure": {"cell": {"a": 8.712, "c": 5.895}, "sites": [["Zr", "4d", "1/3", "2/3", 0], ["Zr", "6g", 0.2692, 0, 0.25], ["Al", "2b", 0, 0, 0], ["Sn", "6g", 0.6141, 0, 0.25]], "relaxed_in": "r²SCAN", "starting_structure": "a measured one from the Crystallography Open Database"}, "values": {"sites": {"Zr1": {"Vzz_1e21_V_per_m2": null}, "Zr2": {"Vzz_1e21_V_per_m2": -0.59, "asymmetry": 0.23, "isotope": "91Zr", "quadrupole_coupling_size_MHz": 2.5, "highest_NQR_line_MHz": 0.742}, "Al": {"Vzz_1e21_V_per_m2": 0.67, "asymmetry": 0.0, "Vzz_axis": "along c (towards a neighbouring Al)", "isotope": "27Al", "quadrupole_coupling_size_MHz": 2.36, "highest_NQR_line_MHz": 0.708}, "Sn": {"Vzz_1e21_V_per_m2": -9.17, "asymmetry": 0.52}}}, "ground_state": {"method": "r²SCAN", "program": "dft", "energy_above_hull_meV_per_atom": 0, "magnetic_order": "none"}, "notes_on_the_results": {"notes": ["In 10²¹ V/m², Vzz comes out as −0.13 (asymmetry 0.00) at Zr1. That isn't given as a value, since it changes much with the k-points.", "By Löwdin's projections, Al's p orbital along the axis of Vzz holds 0.74 electrons, and the two across it 0.79 each on average. These counts move charge from anions to cations, so they compare only between sites with like neighbours, and to about 0.03 electron. In our tests an imbalance of under 0.2 electron followed the gradient poorly.", "At Zr2 and Sn, a coarser mesh of k-points may change the gradient by up to a quarter, or by 0.04 × 10²¹ V/m² where it is small."]}, "run_times": {"this_property": ["r²SCAN single point with electric field gradients, 2 runs (18 atoms): 12 s (324 k-points) and 13 s (704 k-points) on 16 vCPUs (AMD EPYC).", "r²SCAN single point (18 atoms, 324 k-points): 14 s on 16 vCPUs (AMD EPYC).", "Together these used 10 vCPU-minutes."]}}